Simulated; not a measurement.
{"formula": "CuNiSe2", "space_group": "P-1", "property": "magnetic ground state among collinear orders", "method": {"name": "r²SCAN", "program": "dft", "known_error": "On metals of V to Ni other than oxides and halides in our tests, it told rightly whether a magnet has a net moment or is an antiferromagnet in 82 of 96, made strong magnets' net moments 14% too large on average, and gave moments to 13 of 22 that have no magnetic order. Its competing phases and elements may have used any of our builds. Put on one zero, their energies agreed within 0.13 meV per atom in nine of ten, but about one magnetic run in fifty ended in another state."}, "structure": {"cell": {"a": 4.062, "b": 5.722, "c": 5.96, "alpha": 88.43, "beta": 87.76, "gamma": 73.98}, "sites": [["Cu", "2i", 0.1701, 0.452, 0.2971], ["Ni", "2i", 0.1746, 0.9483, 0.211], ["Se", "2i", 0.2571, 0.7599, 0.5707], ["Se", "2i", 0.2566, 0.2335, 0.9298]], "relaxed_in": "r²SCAN", "starting_structure": "a calculated one from the Alexandria database"}, "values": {"magnetic_order": "none", "kind_of_order_is_decided_in_this_method": true, "net_moment_μB_per_formula_unit": 0.0}, "ground_state": {"method": "r²SCAN", "program": "dft", "energy_above_hull_meV_per_atom": 81}, "notes_on_the_results": {"notes": ["Another structure of this formula, one from Alexandria in space group P-1 too but with its atoms arranged differently, lies 47 meV per atom below the crystal.", "No lower state came from starting with parallel or opposed spins."]}}